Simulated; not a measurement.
{"formula": "Hf3RhPd2Al3", "space_group": "P-62m", "property": "relaxed structure and formation energy", "method": {"name": "r²SCAN", "program": "dft", "known_error": "On alloys and other crystals with few anions or none in our tests, it missed measured formation enthalpies by 0.05 eV per atom and volumes by 1.5% on average. Its competing phases and elements may have used any of our builds. Put on one zero, their energies agreed within 0.13 meV per atom in nine of ten, but about one magnetic run in fifty ended in another state."}, "notes": ["DFT took every step of the relaxation. No distortion of lower symmetry was looked for, except any that an order of spins or orbitals brings, so the crystal may be unstable against one.", "The values with spin–orbit coupling rest on a further run, with no atom moved. All the others leave it out.", "The hull is built from a list of measured and predicted phases of these elements, in the same method. Most of those were relaxed by a learned potential and then loosely by DFT, which in a few left the potential's cell as it was.", "In our tests the cohesive energies of 22 transition metals missed by 0.4 eV per atom on average, and a compound carries its elements' errors in proportion.", "The states at the Fermi level are averaged over about 0.1 eV.", "The formation energy is relative to hcp Hf, fcc Rh, fcc Pd (ferromagnetic in r²SCAN, unlike the real metal; the moments lower that metal by about 10 meV per Pd atom) and fcc Al.", "Our list of phases has no other structure of this formula, so none was compared."], "caution": "Some of these results are doubtful; see the notes after them.", "structure": {"cell": {"a": 6.56, "c": 4.153}, "sites": [["Hf", "3f", 0.4142, 0, 0], ["Rh", "1a", 0, 0, 0], ["Pd", "2d", "1/3", "2/3", 0.5], ["Al", "3g", 0.7583, 0, 0.5]], "relaxed_in": "r²SCAN", "before_relaxation": {"source": "a calculated one from the Alexandria database", "space_group": "P-62m", "cell": {"a": 6.612, "c": 4.144}, "sites": [["Hf", "3f", 0.4144, 0, 0], ["Rh", "1a", 0, 0, 0], ["Pd", "2d", "1/3", "2/3", 0.5], ["Al", "3g", 0.7584, 0, 0.5]]}}, "values": {"formation_energy_eV_per_atom": -0.802, "energy_above_hull_meV_per_atom": 21, "cohesive_energy_eV_per_atom": 5.64, "band_gap_eV": 0.0, "states_at_fermi_level_per_eV_per_atom": 0.59, "unenhanced_sommerfeld_coefficient_mJ_per_K2_per_mol_of_atoms": 1.39, "density_g_per_cm3": 10.0, "volume_Å3_per_atom": 17.2, "magnetic_order": "none", "formation_energy_with_spin_orbit_eV_per_atom": -0.802, "band_gap_with_spin_orbit_eV": 0.0, "states_at_fermi_level_with_spin_orbit_per_eV_per_atom": 0.59, "dimensions_of_bonding": 3, "is_polar": false, "nearest_neighbours_Å": {"Pd–Al": 2.54, "Rh–Al": 2.61, "Hf–Rh": 2.72}, "neighbours": {"Hf": "1 Rh at 2.72 Å, 4 Pd at 2.87 Å, 6 Al (2 at 3.07 and 4 at 3.15 Å) and 4 Hf at 3.42 Å", "Rh": "6 Al at 2.61 Å and 3 Hf at 2.72 Å", "Pd": "3 Al at 2.54 Å and 6 Hf at 2.87 Å", "Al": "2 Pd at 2.54 Å, 2 Rh at 2.61 Å, 2 Al at 2.75 Å and 6 Hf (2 at 3.07 and 4 at 3.15 Å)"}, "shortest_distances_of_other_pairs_Å": {"Pd–Pd": 3.79}, "lowest_mixture_of_other_formulas": [{"formula": "HfPdAl", "space_group": "P-62c", "share_of_atoms": 0.5, "formation_energy_eV_per_atom": -0.77, "structure_is_by_analogy": true}, {"formula": "Hf3Rh2PdAl3", "space_group": "P-62m", "share_of_atoms": 0.5, "formation_energy_eV_per_atom": -0.875, "structure_is_from": "OQMD"}], "energy_above_that_mixture_meV_per_atom": 21}, "notes_on_the_results": {"notes": ["Started from a learned potential's guess instead, DFT relaxes the crystal into another form, which isn't clearly lower.", "No lower state came from starting with parallel spins."]}, "run_times": {"relaxation_and_ground_state": ["The learned potential PET-MAD, first guess at the structure, which DFT may not use (9 atoms): 17 s on 4 vCPUs (AMD EPYC).", "r²SCAN single point, 14 runs: from 13 s (9 atoms, 96 k-points, spin-polarised) to 50 s (18 atoms, 5×5×5 k-mesh, spin-polarised, light settings) on 4 vCPUs (Intel Xeon), summing to 6.2 min.", "r²SCAN single point, 3 runs (18 atoms, 180 k-points, spin-polarised, light settings): 25 to 46 s each on 16 vCPUs, summing to 1.7 min.", "r²SCAN relaxation, 4 runs (9 atoms): from 12 s (112 k-points, 5 steps) to 37 s (297 k-points, 6 steps) on 4 vCPUs (Intel Xeon), summing to 1.9 min.", "r²SCAN single point with band energies (9 atoms, 360 k-points, bands at 134 k-points): 39 s on 4 vCPUs (Intel Xeon).", "r²SCAN single point with density of states (9 atoms, 175 k-points, 1,400-point k-mesh for the density of states): 24 s on 4 vCPUs (Intel Xeon).", "r²SCAN+SOC single point with density of states (9 atoms, 175 k-points, 1,400-point k-mesh for the density of states): 29 s on 16 vCPUs (AMD EPYC).", "Together these used 72 vCPU-minutes."]}}